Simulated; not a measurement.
{"formula": "Li2TaNbO6", "space_group": "P4mm", "property": "point defect", "of": {"defect": "Li vacancy"}, "method": {"name": "r²SCAN supercell at one k-point, searched from several starting structures in PBEsol, corrected for its size, and set against HSE06's band edges", "program": "VASP 6.6.1, with our DFT code for the band edges and the permittivity, and pydefect 0.10.1 for the correction", "known_error": "This sort of defect wasn't checked systematically, but donors' levels deeper than 0.1 eV were 0.4 eV from measured ones on average, and anion vacancies' 0.6 eV; formation energies were 0.5 eV off for Schottky and Frenkel pairs, nearly all in halides, and a like calculation of neutral oxygen vacancies was 0.8 eV off."}, "notes": ["Charges from +1 to −1 were calculated, in a supercell of 80 atoms whose images lie 11.1 Å apart. There, at one mean-value k-point, away from Γ, VASP relaxed six defect structures with PBEsol, and then, with r²SCAN, the best at each charge that the defect held. A relaxation stops, often at its first step in the second functional, once it is predicted to gain under 4 meV more in the first or 8 meV in the second, and that gain is counted. One that runs out of steps may have up to 50 meV left. The size correction (after Kumagai and Oba) uses a static permittivity of 12 to 40 by axis.", "The remaining notes are on the crystal's structure and ground state.", "The gap in r²SCAN is typically 20 to 30% too narrow, by our tests."], "caution": "Some of these results are doubtful; see the notes after them.", "values": {"stable_charges": null, "transition_levels": null, "formation_energy_with_fermi_level_at_valence_band_top_eV": null, "formation_energy_with_fermi_level_in_mid_gap_eV": null}, "structure": {"cell": {"a": 5.526, "c": 4.07}, "sites": [["Li", "2c", 0.5, 0, 0], ["Ta", "1a", 0, 0, 0.2643], ["Nb", "1b", 0.5, 0.5, 0.2705], ["O", "1a", 0, 0, 0.7101], ["O", "1b", 0.5, 0.5, 0.7084], ["O", "4d", 0.25, 0.25, 0.1854]], "relaxed_in": "r²SCAN", "starting_structure": "a calculated one from the Alexandria database"}, "ground_state": {"method": "r²SCAN", "program": "our DFT code", "energy_above_hull_meV_per_atom": 91, "magnetic_order": "none"}, "notes_on_the_results": {"notes": ["The band edges are HSE06's, by our DFT code, 3.5 eV apart. Aligned by the mean electrostatic potential, HSE06's valence-band top lies 0.72 eV below r²SCAN's, and its conduction-band bottom 0.32 eV above r²SCAN's, whose gap is 2.51 eV with the supercell's settings. These values leave out spin–orbit coupling, which hardly changes the ground state's gap. Unless it is said below, a deep level stays put while those edges move, so its depth changes by that edge's shift.", "The defect's levels aren't settled, since at a charge of +1 the whole cell rearranged. Started from the same rearrangement, the perfect supercell falls by 0.96 eV in PBEsol, so at the search's rough settings the crystal itself isn't stable.", "The study goes on without counting those runs of the defect, so none of the numbers below is settled. That leaves no calculated state at a charge of +1, though one there may be stable. It may lie far lower, so any formation energy below may be far too high, and any charge beyond those that were calculated is a guess. As the Fermi level rises through the gap, the defect's charge goes from 0 to −1. (0/−1) isn't settled: at a charge of 0, not every starting structure settled in the search for a distortion that traps its hole. It isn't known whether the defect can turn positive.", "At a charge of −1, its 4 nearest O (at first 2.09 Å away) move about 0.15 Å outwards.", "Formation energy, not settled: 0.28 eV with the Fermi level in mid-gap (2.01 eV or less at the valence-band top and −1.49 eV at the conduction-band bottom), under the conditions of growth that favour the defect most, with a chemical potential, counted from the element at 0 K, of −3.24 eV for Li, in equilibrium with O₂ gas at 1000 K and 1 bar, solid LiNbO₃ from the Materials Project and solid LiNb₃O₈ from the Materials Project. Under the conditions that favour it least, it costs 1.50 eV more. Where the energy is below zero, the defect would form until it had moved the Fermi level. These energies put the crystal 91 meV per atom above its competing phases of other formulas, so it is taken as level with them, which narrows the chemical potentials' range or fixes them.", "At a charge of +1 at least one starting structure didn't settle, or rearranged the whole cell, and is left out.", "These further numbers aren't settled. A state at a charge of +1 isn't counted, since the whole cell rearranged. If it is counted, then by r²SCAN's own states, at +1 and −1, (+1/−1) lies 1.15 eV above the valence-band top. A rearranged cell's energy may include the 0.96 eV that the perfect supercell gains too. At a charge of 0 the search for a trapped hole found one that is bound by 1.59 eV, but without the hole that structure relaxes in PBEsol to 0.35 eV below the counted one at −1. The distortion that traps the hole costs 0.70 eV, so that its light would peak at 1.25 eV. With a calculated band mass of 1.9 free-electron masses, a hydrogen-like model would bind the hole at a charge of 0 by roughly 0.037 eV."]}, "run_times": {"this_property": ["Our DFT code, r²SCAN single point (10 atoms, 72 k-points): 7 s on 4 vCPUs (AMD EPYC).", "Our DFT code, HSE06 single point with band energies (10 atoms, 64 k-points, bands at 2 k-points): 29 s on 16 vCPUs (AMD EPYC).", "Our DFT code, r²SCAN single point with band energies (10 atoms, 224 k-points, bands at 4 k-points): 12 s on 4 vCPUs (AMD EPYC).", "Our DFT code, r²SCAN DFPT Γ-point phonons, permittivity and Born charges with their ground state (10 atoms, 175 k-points, further k-points of its own for the field's response): 22 s on 16 vCPUs (AMD EPYC).", "pydefect, finite-size charge corrections, 11 runs: 2 to 3 s each on 4 vCPUs, summing to 29 s.", "Its runs, timed or not, include those on the perfect crystal, and any on an element, but not those behind its hull of competing phases."]}}